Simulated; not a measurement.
{"formula": "Sr2IrGa6", "space_group": "P-3m1", "property": "relaxed structure and formation energy", "method": {"name": "r²SCAN", "program": "dft", "known_error": "On alloys and other crystals with few anions or none in our tests, it missed measured formation enthalpies by 0.05 eV per atom and volumes by 1.5% on average. Its competing phases and elements may have used any of our builds. Put on one zero, their energies agreed within 0.13 meV per atom in nine of ten, but about one magnetic run in fifty ended in another state."}, "notes": ["A learned potential took the relaxation's first steps, and DFT finished it. No distortion of lower symmetry was looked for, except any that an order of spins or orbitals brings, so the crystal may be unstable against one.", "The values with spin–orbit coupling rest on a further run, with no atom moved. All the others leave it out.", "The hull is built from a list of measured and predicted phases of these elements, in the same method. Most of those were relaxed by a learned potential and then loosely by DFT, which in a few left the potential's cell as it was.", "In our tests the cohesive energies of 22 transition metals missed by 0.4 eV per atom on average, and a compound carries its elements' errors in proportion.", "The states at the Fermi level are averaged over about 0.1 eV.", "The formation energy is relative to fcc Sr (ferromagnetic in r²SCAN, unlike the real metal; the moments lower that metal by about 8 meV per Sr atom), fcc Ir and α-Ga.", "Our list of phases has no other structure of this formula, so none was compared."], "structure": {"cell": {"a": 5.988, "c": 5.853}, "sites": [["Sr", "2d", "1/3", "2/3", 0.1568], ["Ir", "1a", 0, 0, 0], ["Ga", "6i", 0.1672, 0.8328, 0.672]], "relaxed_in": "r²SCAN", "before_relaxation": {"source": "a calculated one from the Alexandria database", "space_group": "P-3m1", "cell": {"a": 6.094, "c": 5.821}, "sites": [["Sr", "2d", "1/3", "2/3", 0.1636], ["Ir", "1a", 0, 0, 0], ["Ga", "6i", 0.1691, 0.8309, 0.6744]]}}, "values": {"formation_energy_eV_per_atom": -0.483, "energy_above_hull_meV_per_atom": 98, "cohesive_energy_eV_per_atom": 3.57, "band_gap_eV": 0.0, "states_at_fermi_level_per_eV_per_atom": 0.32, "unenhanced_sommerfeld_coefficient_mJ_per_K2_per_mol_of_atoms": 0.75, "density_g_per_cm3": 7.18, "volume_Å3_per_atom": 20.19, "magnetic_order": "none", "formation_energy_with_spin_orbit_eV_per_atom": -0.481, "band_gap_with_spin_orbit_eV": 0.0, "states_at_fermi_level_with_spin_orbit_per_eV_per_atom": 0.31, "dimensions_of_bonding": 3, "is_polar": false, "nearest_neighbours_Å": {"Ir–Ga": 2.59, "Sr–Ga": 3.16}, "neighbours": {"Sr": "12 Ga (6 at 3.16, 3 at 3.32 and 3 at 3.47 Å), 3 Ir at 3.58 Å and 3 Sr at 3.91 Å", "Ir": "6 Ga at 2.59 Å and 6 Sr at 3.58 Å [icosahedron]", "Ga": "1 Ir at 2.59 Å, 6 Ga (2 at 2.66, 2 at 2.98 and 2 at 3.00 Å) and 4 Sr (2 at 3.16, 1 at 3.32 and 1 at 3.47 Å)"}, "lowest_mixture_of_other_formulas": [{"formula": "Sr2Ir3Ga9", "space_group": "C2/c", "share_of_atoms": 0.518, "formation_energy_eV_per_atom": -0.584, "structure_is_from": "Alexandria"}, {"formula": "SrGa2", "space_group": "P6/mmm", "share_of_atoms": 0.389, "formation_energy_eV_per_atom": -0.602, "structure_is_from": "the Materials Project"}, {"formula": "SrGa4", "space_group": "I4/mmm", "share_of_atoms": 0.093, "formation_energy_eV_per_atom": -0.479, "structure_is_from": "the Materials Project"}], "energy_above_that_mixture_meV_per_atom": 98}, "notes_on_the_results": {"notes": ["No lower state came from starting with parallel or opposed spins."]}, "run_times": {"relaxation_and_ground_state": ["The learned potential PET-MAD, first guess at the structure, which DFT may not use (9 atoms): 10 s on 4 vCPUs (AMD EPYC).", "r²SCAN single point, 6 runs (9 atoms): from 6 s (180 k-points, light settings) to 15 s (576 k-points) on 4 vCPUs (AMD EPYC), summing to 55 s.", "r²SCAN single point, 3 runs (18 atoms, spin-polarised, light settings): from 7 s (108 k-points) to 11 s (90 k-points) on 16 vCPUs (AMD EPYC), summing to 28 s.", "r²SCAN relaxation, 2 runs (9 atoms): 9 s (576 k-points, 5 steps) and 19 s (336 k-points, 6 steps) on 16 vCPUs (AMD EPYC).", "r²SCAN single point with band energies (9 atoms, 336 k-points, bands at 177 k-points): 12 s on 16 vCPUs (AMD EPYC).", "r²SCAN single point with density of states (9 atoms, 5×5×5 k-mesh, 10×10×10 k-mesh for the density of states): 16 s on 4 vCPUs (AMD EPYC).", "r²SCAN+SOC single point with density of states (9 atoms, 5×5×5 k-mesh, 10×10×10 k-mesh for the density of states): 20 s on 16 vCPUs (Intel Xeon).", "Together these used 29 vCPU-minutes."]}}